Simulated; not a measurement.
{"formula": "Sr2AlWO6", "space_group": "I4/mmm", "property": "electric field gradients and quadrupole couplings", "method": {"name": "r²SCAN+U (U = 3 eV on W)", "program": "dft", "known_error": "In our tests on 74 crystals, none a known magnet or with a U, 83 quadrupole couplings lay typically 10% from the measured ones, but small ones can be far off, and in four salts with nearly degenerate d orbitals Fe's Mössbauer splittings were mostly 1.6 to 3 times too large."}, "notes": ["The gradients are for atoms at rest. Vzz is the tensor's principal value of largest size. A coupling is the size of eQVzz/h, for the isotope's tabulated quadrupole moment Q (Stone, IAEA, INDC(NDS)-0833, 2021). A site's number counts its element's sites in the structure's order.", "Spin–orbit coupling is left out, which can move the gradients at and beside W. In our tests it moved some heavy elements' by next to nothing, and Bi's in Bi₂Se₃ by over half.", "We haven't compared a gradient at W with measurement, so the known error doesn't cover it.", "The gradients are those of the magnetic state, whose order, uneven filling of the orbitals or slight distortion can give a site a gradient or an asymmetry that the structure's symmetry forbids. Where it makes a site's atoms differ, the largest is given. An NQR line leaves out the hyperfine field of that order, which would split it.", "The remaining notes are on the crystal's structure and ground state.", "The gap in r²SCAN+U may be too narrow, but a U on Mo or W can also open a gap in a crystal that is really a metal.", "The magnetic orders were compared without spin–orbit coupling, which is strong on W, and can change which is lowest.", "r²SCAN+U can choose the wrong magnetic order, or give one to a crystal that really has none.", "A U can give moments to a compound with one d electron that really has none, as it does the metal SrVO₃, and VO₂, whose ions really pair."], "caution": "The crystal's structure or ground state is in some doubt; see the notes after the results.", "values": {"sites": {"Sr": {"Vzz_1e21_V_per_m2": -1.89, "asymmetry": 0.0, "isotope": "87Sr", "quadrupole_coupling_size_MHz": 13.9, "highest_NQR_line_MHz": 2.32}, "Al": {"Vzz_1e21_V_per_m2": 0.48, "asymmetry": 0.0, "Vzz_axis": "along c (towards a neighbouring O)", "isotope": "27Al", "quadrupole_coupling_size_MHz": 1.71, "highest_NQR_line_MHz": 0.514}, "W": {"Vzz_1e21_V_per_m2": 7.59, "asymmetry": 0.0}, "O1": {"Vzz_1e21_V_per_m2": 2.03, "asymmetry": 0.0, "isotope": "17O", "quadrupole_coupling_size_MHz": 1.26, "highest_NQR_line_MHz": 0.377}, "O2": {"Vzz_1e21_V_per_m2": 4.92, "asymmetry": 0.7, "isotope": "17O", "quadrupole_coupling_size_MHz": 3.05, "highest_NQR_line_MHz": 0.847}}}, "structure": {"cell": {"a": 5.54, "c": 7.626}, "sites": [["Sr", "4d", 0, 0.5, 0.25], ["Al", "2a", 0, 0, 0], ["W", "2b", 0, 0, 0.5], ["O", "4e", 0, 0, 0.2503], ["O", "8h", 0.2437, 0.2437, 0]], "relaxed_in": "r²SCAN+U (U = 3 eV on W)", "starting_structure": "a calculated one, made by putting other elements into a structure from the Materials Project or the Crystallography Open Database and relaxing it with the learned potential PET-OMat"}, "ground_state": {"method": "r²SCAN+U", "program": "dft", "energy_above_hull_meV_per_atom": 15, "magnetic_order": "antiferromagnetic"}, "notes_on_the_results": {"notes": ["By Löwdin's projections, Al's p orbital along the axis of Vzz holds 0.44 electrons, and the two across it 0.45 each on average. These counts move charge from anions to cations, so they compare only between sites with like neighbours, and to about 0.03 electron. In our tests an imbalance of under 0.2 electron followed the gradient poorly.", "The remaining notes are on the crystal's structure and ground state.", "The crystal's relaxation began in space group C2/m with 10 atoms in the primitive cell, and ended within 0.03 Å of the higher symmetry of space group I4/mmm.", "The lowest calculated mixture of competing phases rests on the fitted energy of W, with which that metal's compounds are usually off by 0.1 eV for each of its atoms, and seldom by over 0.3. Alloys and other metal-rich compounds of W are left out in r²SCAN+U, and one of them might lower the mixture.", "The electrons with a U may settle in several states, and this is the lowest that a search found in this cell."]}, "run_times": {"this_property": ["r²SCAN+U single point with electric field gradients (20 atoms, 150 k-points, spin-polarised): 27 s on 16 vCPUs (AMD EPYC).", "r²SCAN+U single point (20 atoms, 150 k-points, spin-polarised): 26 s on 16 vCPUs (AMD EPYC).", "Together these used 14 vCPU-minutes."]}}